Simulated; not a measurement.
{"formula": "Ti2FeNiIr2In2", "space_group": "P-4m2", "property": "altermagnetism and spin splitting", "method": {"name": "r²SCAN", "program": "dft", "known_error": "Its classing of a given order agreed with a second analysis for all 137 antiferromagnets in our tests, so it is as sure as the calculated order and structure."}, "notes": ["In the calculated order, spins are opposed in all of the Fe–Fe pairs at 4.40 Å and in none at 6.22 Å. The real crystal's pattern can be another.", "The values leave out spin–orbit coupling.", "The remaining notes are on the crystal's structure and ground state.", "r²SCAN puts the magnetic metals Cr, Fe and Co too low in energy beside many of their compounds, so one that has been made can seem unstable, most of all where that element is among its competing phases.", "r²SCAN can give a metal moments that are too large, or that the real one lacks, and can choose the wrong order."], "structure": {"cell": {"a": 4.4, "c": 6.258}, "sites": [["Ti", "2g", 0, 0.5, 0.2455], ["Fe", "1a", 0, 0, 0], ["Ni", "1c", 0.5, 0.5, 0.5], ["Ir", "1b", 0.5, 0.5, 0], ["Ir", "1d", 0, 0, 0.5], ["In", "2g", 0, 0.5, 0.7471]], "relaxed_in": "r²SCAN", "starting_structure": "a calculated one from the Open Quantum Materials Database"}, "values": {"is_altermagnet": false, "largest_spin_moment_within_a_sphere_μB": 2.45}, "ground_state": {"method": "r²SCAN", "program": "dft", "energy_above_hull_meV_per_atom": 106, "magnetic_order": "antiferromagnetic"}, "notes_on_the_results": {"notes": ["It isn't an altermagnet, since a translation takes one spin's atoms to the other's, which makes the two spins' bands the same at every k-point. None of the orders that were searched is one."]}}